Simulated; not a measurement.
{"formula": "InGaAs2", "space_group": "I-42d", "property": "point defect", "of": {"defect": "interstitial As"}, "method": {"name": "HSE06 supercell at one k-point, with the atoms held where r²SCAN+rVV10 left them after a search in PBEsol, and corrected for its size", "program": "VASP 6.6.1, with our DFT code for the band gap and the permittivities, and pydefect 0.10.1 for the correction", "known_error": "This sort of defect wasn't checked systematically, but donors' levels deeper than 0.1 eV were 0.3 eV from measured ones on average, and anion vacancies' 0.5 eV."}, "notes": ["Only its likeliest places were calculated, so a lower one may have been missed. Only the nearest neighbours are listed, so longer bonds may be left out.", "A shallow level's depth isn't the hybrid's own, since the model takes its mass and permittivity from the study in r²SCAN."], "caution": "Some of these results are doubtful; see the notes after them.", "values": {"host_band_gap_eV": 0.86, "stable_charges": [1, 0], "transition_levels": [{"charges": "+1/0", "above_valence_band_eV": 0.86, "below_conduction_band_eV": 0.0, "kind": "shallow donor"}]}, "structure": {"cell": {"a": 5.875, "c": 11.654}, "sites": [["In", "4a", 0, 0, 0], ["Ga", "4b", 0, 0, 0.5], ["As", "8d", 0.2757, 0.25, 0.125]], "relaxed_in": "r²SCAN+rVV10", "starting_structure": "a calculated one from the Alexandria database"}, "ground_state": {"method": "r²SCAN+rVV10", "program": "our DFT code", "energy_above_hull_meV_per_atom": 8, "magnetic_order": "none"}, "notes_on_the_results": {"notes": ["Charges from +1 to −3 were calculated, in a supercell of 48 atoms whose images lie 11.0 Å apart. There, at one mean-value k-point, away from Γ, VASP relaxed 17 defect structures with PBEsol, and then, with r²SCAN+rVV10, the best at each charge that the defect held. A relaxation stops, often at its first step in the second functional, once it is predicted to gain under 4 meV more in the first or 8 meV in the second, and that gain is counted. One that runs out of steps may have up to 50 meV left. The size correction (after Kumagai and Oba) uses a static permittivity of 13.8 to 13.9 by axis, from our DFT code's perturbation theory with r²SCAN. That functional gives this crystal a direct gap of only 0.53 eV, so the permittivity is a rough one, from a coarse k-mesh that avoids the points of high symmetry.", "VASP then ran HSE06 on three of the defect's structures and on the perfect cell, with the atoms held. Those are the states that were stable in r²SCAN or might become so, and the hybrid hasn't tested any other charge. The valence-band top is the perfect cell's highest level, moved by r²SCAN's step from its k-point to the true top, and the gap of 0.9 eV is HSE06's by our DFT code.", "As the Fermi level rises through the gap, the defect's charge goes from +1 to 0. (+1/0) is shallow: no deeper state of its electron was found, and a hydrogen-like model with a calculated band mass of 0.058 free-electron masses binds it by under 0.01 eV. No negative state was found to be stable in the gap (though the crossing (+1/−1) lies only 0.05 eV inside the conduction band).", "Counting from the valence-band top, the study from r²SCAN+rVV10's energies, in the same gap, has (+1/−1) at 0.77 eV.", "At a charge of +1, it has 2 As at 2.43 to 2.46 Å and 1 In at 2.50 Å, and one In atom has moved 1.1 Å away from it.", "The remaining notes are on the crystal's structure and ground state.", "Only estimates put some other structures of this formula higher, so one may still be lower. They rest partly on a stored DFT result in our DFT code's r²SCAN, shifted by a fit to the scale of our DFT code's r²SCAN+rVV10, and partly on a structure that a learned potential relaxed, and DFT didn't.", "At its size, the gap in r²SCAN+rVV10 is typically 20 to 40% too narrow, by our tests, and can be under half the real one."]}, "run_times": {"this_property": ["Our DFT code, r²SCAN single point, 2 runs (8 atoms): 7 s (75 k-points) and 13 s (200 k-points) on 4 vCPUs (AMD EPYC).", "Our DFT code, r²SCAN single point with band energies, 3 runs (8 atoms): from 10 s (5×5×5 k-mesh, bands at 4 k-points) to 21 s (147 k-points, bands at 70 k-points) on 4 vCPUs (AMD EPYC), summing to 42 s.", "Our DFT code, HSE06 single point (8 atoms, 75 k-points): 31 s on 16 vCPUs (AMD EPYC).", "Our DFT code, r²SCAN DFPT permittivity and Born charges with their ground state (8 atoms, 75 k-points): 9.6 min on 4 vCPUs (AMD EPYC).", "Our DFT code, r²SCAN DFPT Γ-point phonons with their ground state (8 atoms, 75 k-points): 8.4 min on 16 vCPUs (AMD EPYC).", "pydefect, finite-size charge corrections, 20 runs: 2 to 3 s each on 4 vCPUs (AMD EPYC), summing to 48 s.", "Its runs, timed or not, include those on the perfect crystal, and the semilocal search for the defect's structures."]}}